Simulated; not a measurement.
{"formula": "LuWO4Cl", "space_group": "P-1", "property": "relaxed structure and formation energy", "method": {"name": "r²SCAN", "program": "our DFT code", "known_error": "On oxides and halides in our tests, it missed measured formation enthalpies by 0.07 eV per atom and volumes by 1% on average. Its competing phases and elements may have used any of our builds. Put on one zero, their energies agreed within 0.13 meV per atom in nine of ten, but about one magnetic run in fifty ended in another state."}, "notes": ["A learned potential took the relaxation's first steps, and DFT finished it. No distortion of lower symmetry was looked for, except any that an order of spins or orbitals brings, so the crystal may be unstable against one.", "The values with spin–orbit coupling rest on a further run, with no atom moved. All the others leave it out. In our tests on six compounds, our DFT code and VASP differed by 0.01 eV per atom on average in the coupling's effect on the formation energy.", "The hull is built from a list of measured and predicted phases of these elements, in the same method. Most of those were relaxed by a learned potential and then loosely by DFT, which in a few left the potential's cell as it was.", "In our tests the cohesive energies of 22 transition metals missed by 0.4 eV per atom on average, and a compound carries its elements' errors in proportion.", "A label such as O1 counts that element's sites, in the structure's order.", "The formation energy is relative to hcp Lu (ferromagnetic in r²SCAN, unlike the real metal; the moments lower that metal by about 25 meV per Lu atom), bcc W, O₂ molecules and Cl₂ molecules.", "Our list of phases has no other structure of this formula, so none was compared.", "In a wide-gap oxide of Ti, V, Nb, Ta, Mo or W, the gap in r²SCAN is typically 0 to 15% below the measured edge of absorption, by our tests."], "structure": {"cell": {"a": 5.891, "b": 6.51, "c": 6.862, "alpha": 73.56, "beta": 76.96, "gamma": 70.64}, "sites": [["Lu", "2i", 0.2422, 0.2008, 0.3679], ["W", "2i", 0.3814, 0.3561, 0.7644], ["O", "2i", 0.0909, 0.5218, 0.701], ["O", "2i", 0.3594, 0.252, 0.0319], ["O", "2i", 0.4182, 0.4749, 0.3116], ["O", "2i", 0.4746, 0.1294, 0.6313], ["Cl", "2i", -0.0015, 0.0329, 0.7293]], "relaxed_in": "r²SCAN", "before_relaxation": {"source": "a calculated one from the Materials Project", "space_group": "P-1", "cell": {"a": 5.986, "b": 6.535, "c": 6.96, "alpha": 73.44, "beta": 77.17, "gamma": 70.71}, "sites": [["Lu", "2i", 0.2414, 0.202, 0.3675], ["W", "2i", 0.3781, 0.3562, 0.7652], ["O", "2i", 0.0886, 0.5202, 0.6927], ["O", "2i", 0.3478, 0.2556, 0.035], ["O", "2i", 0.4233, 0.4694, 0.3087], ["O", "2i", 0.4774, 0.1244, 0.6323], ["Cl", "2i", 0.0041, 0.0272, 0.7242]]}}, "values": {"formation_energy_eV_per_atom": -2.8, "energy_above_hull_meV_per_atom": 0, "cohesive_energy_eV_per_atom": 6.37, "band_gap_eV": 3.87, "gap_is_direct": false, "least_direct_gap_eV": 4.13, "density_g_per_cm3": 6.46, "volume_Å3_per_atom": 16.83, "magnetic_order": "none", "formation_energy_with_spin_orbit_eV_per_atom": -2.789, "band_gap_with_spin_orbit_eV": 3.84, "least_direct_gap_with_spin_orbit_eV": 4.08, "dimensions_of_bonding": 3, "is_polar": false, "nearest_neighbours_Å": {"W–O": 1.76, "Lu–O": 2.21, "Lu–Cl": 2.68}, "neighbours": {"Lu": "5 O at 2.21 to 2.36 Å and 2 Cl at 2.68 and 2.70 Å", "W": "4 O (1 at 1.76, 2 at 1.77 and 1 at 1.82 Å) [WO₄ tetrahedron, angles 106 to 113°]", "O1, O2 and O3": "1 W at 1.76 to 1.77 Å and 1 Lu at 2.21 to 2.25 Å", "O4": "1 W at 1.82 Å and 2 Lu at 2.24 and 2.36 Å", "Cl": "2 Lu at 2.68 and 2.70 Å (105° apart)"}, "shortest_distances_of_other_pairs_Å": {"Lu–W": 3.49, "Lu–Lu": 3.73, "W–W": 3.77}, "lowest_mixture_of_other_formulas": [{"formula": "Lu2W3O12", "space_group": "C2/c", "share_of_atoms": 0.809, "formation_energy_eV_per_atom": -2.831, "structure_is_from": "the Materials Project"}, {"formula": "LuCl3", "space_group": "C2/m", "share_of_atoms": 0.191, "formation_energy_eV_per_atom": -2.568, "structure_is_from": "Alexandria"}], "energy_above_that_mixture_meV_per_atom": -19}, "notes_on_the_results": {"notes": ["Through its 5 O and 2 Cl, Lu shares edges with 2 Lu, and corners with 5 W. Through its 4 O, W shares corners with 5 Lu.", "The relaxed crystal is itself among the listed phases, one from the Materials Project, and the Materials Project or the COD lists a sample in its space group.", "No moments survive from a start with parallel spins.", "The band gap is indirect, from the zone-boundary point k = (0, 0.5, 0) to the zone-boundary point k = (0, 0, 0.5). The least direct gap lies at a point near k = (0.24, −0.2, 0.03). Here k is in the reciprocal axes of the conventional cell."]}, "run_times": {"relaxation_and_ground_state": ["Our DFT code, r²SCAN single point, 2 runs (14 atoms): 8 s (48 k-points, spin-polarised) and 13 s (192 k-points) on 16 vCPUs (AMD EPYC).", "Our DFT code, r²SCAN single point (14 atoms, 36 k-points): 9 s on 4 vCPUs (AMD EPYC).", "Our DFT code, r²SCAN relaxation (14 atoms, 48 k-points, 6 steps): 10 s on 16 vCPUs (AMD EPYC).", "Our DFT code, r²SCAN single point with band energies, 3 runs (14 atoms, 48 k-points): from 8 s (bands at 45 k-points) to 13 s (bands at 103 k-points) on 16 vCPUs, summing to 31 s.", "Our DFT code, r²SCAN+SOC single point with band energies (14 atoms, 36 k-points, bands at 14 k-points): 14 s on 16 vCPUs (AMD EPYC).", "Together these used 21 vCPU-minutes."]}}